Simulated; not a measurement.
{"formula": "Fe3B7O13Cl", "space_group": "R3c", "property": "orbital make-up of the electronic states", "method": {"name": "r²SCAN+U (U = 2.5 eV on Fe), with Löwdin's projections of the states", "program": "our DFT code", "known_error": "In our tests on eleven compounds of Cr to Ni, VASP's U, which acts on other orbitals than our DFT code's, gave the d states 1 to 9 points more of the valence edge, in one made the lowest empty state another band's, and moved the d states' centre up by up to 0.4 eV and the anion's p down by up to 0.6 in the five where those were compared, while another choice of orbitals often changes a share by 10 to 60% of itself."}, "notes": ["Our DFT code projects the states on free atoms' orbitals, made orthogonal by Löwdin's method, and our own script averages over energy, so counts and shares are approximate.", "A shell's centre is the mean energy of the middle 80% of its filled states, over all its element's atoms, and its marks are the means around their 10% and 90% points. Its count includes its share of the bonds, so a formally empty shell has one too.", "What a shell has below the lowest energy that is counted, as in the 2s bands of N, O and F, is left out, so its count can be short.", "Energies are from the valence-band top, and states are counted down to −12 eV. A shell may have gaps between its marks, so its centre is a mean and needn't be a level. Weight in a distant band can pull a mark far out, and the centre too.", "The U lowers the filled states of the shell that it acts on and raises the empty ones, so these figures depend on its size.", "The shares of the highest filled and the lowest empty state are means over any states that are degenerate with them. Those within 0.3 eV can differ, since a flatter band nearby can outweigh that state.", "The rest of the states lies in shells that aren't named, such as most elements' outer s, or in no orbital, as between the atoms. Most metals' empty p shells aren't projected on, so their neighbours' counts and shares take in part of that weight.", "The remaining notes are on the crystal's structure and ground state.", "In our tests on oxides, the gap in r²SCAN with a U missed measured ones by 0.5 eV on average, and was about as often too wide as too narrow.", "r²SCAN+U can choose the wrong magnetic order, or give one to a crystal that really has none.", "With a U, an order of the d orbitals can distort a crystal far more than it really does."], "caution": "The crystal's structure or ground state is in some doubt; see the notes after the results.", "structure": {"cell": {"a": 8.64, "c": 21.052}, "sites": [["Fe", "18b", 0.0382, 0.5184, 0], ["B", "6a", 0, 0, 0.1095], ["B", "18b", 0.0051, 0.501, 0.2558], ["B", "18b", 0.0997, 0.2023, 0.4773], ["O", "6a", 0, 0, 0.493], ["O", "18b", 0.0009, 0.1592, 0.6121], ["O", "18b", 0.0231, 0.2246, 0.9185], ["O", "18b", 0.0304, 0.4443, 0.6943], ["O", "18b", 0.0752, 0.3786, 0.1354], ["Cl", "6a", 0, 0, 0.2738]], "relaxed_in": "r²SCAN+U (U = 2.5 eV on Fe)", "starting_structure": "a calculated one from the Materials Cloud three-dimensional crystals database, as copied in the data set Massive Atomic Diversity"}, "values": {"filled_shells": {"Fe 3d": {"electrons_per_atom": 6.2, "centre_eV": -3.33, "lower_mark_eV": -5.8, "upper_mark_eV": -0.3}, "B 2p": {"electrons_per_atom": 1.1, "centre_eV": -6.99, "lower_mark_eV": -9.2, "upper_mark_eV": -3.8}, "O 2p": {"electrons_per_atom": 5.0, "centre_eV": -4.8, "lower_mark_eV": -8.9, "upper_mark_eV": -1.8}, "Cl 3p": {"electrons_per_atom": 5.6, "centre_eV": -3.47, "lower_mark_eV": -5.0, "upper_mark_eV": -1.9}}, "shares_within_0.3_eV_of_the_valence_band_top_percent": {"Fe 3d": 87, "O 2p": 11, "Cl 3p": 1, "the rest": 1}, "shares_within_0.3_eV_of_the_conduction_band_bottom_percent": {"Fe 3d": 92, "O 2p": 2, "B 2p": 1, "Cl 3p": 1, "the rest": 4}, "shares_of_the_highest_filled_state_percent": {"Fe 3d": 84, "O 2p": 14, "Cl 3p": 1, "the rest": 1}, "shares_of_the_lowest_empty_state_percent": {"Fe 3d": 86, "B 2p": 3, "O 2p": 2, "the rest": 9}}, "ground_state": {"method": "r²SCAN+U", "program": "our DFT code", "energy_above_hull_meV_per_atom": 0, "magnetic_order": "antiferromagnetic"}, "notes_on_the_results": {"notes": ["The remaining notes are on the crystal's structure and ground state.", "The crystal's relaxation moved far from the starting structure.", "The crystal's relaxation began in space group F-43c with 48 atoms in the primitive cell, and didn't keep that symmetry.", "The electrons with a U may settle in several states, and this is the lowest that a search found in this cell."]}, "run_times": {"this_property": ["Our DFT code, r²SCAN+U single point with density of states (48 atoms, 4×4×4 k-mesh, 8×8×8 k-mesh for the density of states, spin-polarised): 4.8 min on 16 vCPUs (AMD EPYC)."]}}